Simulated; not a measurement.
{"formula": "Sr2CaWO6", "space_group": "I4/m", "property": "Seebeck coefficient against doping and temperature", "of": {"carriers": "electrons"}, "method": {"name": "Boltzmann equation at a constant relaxation time, on r²SCAN's bands with spin–orbit coupling", "program": "The DFT code and BoltzTraP2 26.3.1", "known_error": "In our only tests with gaps over 1 eV in r²SCAN, on three oxides and TiCoSb, whose gaps reach 2.2 eV, it fell short of all 14 measured coefficients, typically by a third."}, "notes": ["BoltzTraP2 interpolated the bands from 220 k-points that symmetry leaves distinct, and misses further points near the edges by about 1 meV.", "Each mass is that of one parabolic band with as many electrons and the same conductivity or Seebeck coefficient.", "The values without an axis are for grains of all orientations side by side.", "While one sign of carrier conducts, the coefficient depends on how the relaxation time changes with energy, and not on its length. The second set of values has scattering in proportion to the density of states, which in doped crystals missed measurements by more, nearly always falling short, and sometimes had the wrong sign.", "Doping only moves the Fermi level in the static crystal's bands, which is crude at 10²¹ per cm³. Phonon drag and polarons are left out, and whether the crystal can be so doped or so heated isn't calculated.", "The remaining notes are on the crystal's structure and ground state.", "A real form can lie above another if it is made at high pressure or temperature. DFT can also misrank two forms, as r²SCAN puts rutile above anatase, and hcp Co above bcc.", "In a wide-gap oxide of Ti, V, Nb, Ta, Mo or W, the gap in r²SCAN is typically 0 to 15% below the measured edge of absorption, by our tests."], "caution": "Some of these results are doubtful; see the notes after them.", "values": {"net_doping_per_cm3": [1e+18, 1e+19, 1e+20, 1e+21], "seebeck_coefficient_microvolt_per_K": {"300 K": [-602, -405, -216, -82], "600 K": [-707, -509, -314, -141], "900 K": [-760, -562, -365, -178]}, "seebeck_coefficient_with_scattering_by_density_of_states_microvolt_per_K": {"300 K": [-538, -341, -156, -28], "600 K": [-633, -435, -240, -77], "900 K": [-691, -493, -296, -116]}, "seebeck_coefficient_by_axis_microvolt_per_K": {"a": {"300 K": [-601, -404, -215, -81], "600 K": [-708, -510, -316, -146], "900 K": [-767, -569, -372, -187]}, "c": {"300 K": [-603, -406, -218, -83], "600 K": [-706, -508, -312, -136], "900 K": [-754, -556, -358, -168]}}, "conductivity_over_relaxation_time_1e18_per_ohm_m_s": {"300 K": [0.025, 0.25, 2.5, 21], "600 K": [0.021, 0.21, 2.1, 18], "900 K": [0.018, 0.18, 1.8, 16]}, "conductivity_over_relaxation_time_by_axis_1e18_per_ohm_m_s": {"a": {"300 K": [0.019, 0.19, 1.8, 15], "600 K": [0.016, 0.16, 1.5, 14], "900 K": [0.013, 0.13, 1.3, 12]}, "c": {"300 K": [0.038, 0.38, 3.8, 32], "600 K": [0.033, 0.33, 3.2, 28], "900 K": [0.027, 0.27, 2.7, 24]}}, "fermi_level_above_the_conduction_band_bottom_eV": {"300 K": [-0.12, -0.06, 0.01, 0.13], "600 K": [-0.29, -0.17, -0.05, 0.1], "900 K": [-0.5, -0.32, -0.14, 0.06]}, "conductivity_mass_in_electron_masses": {"300 K": [1.1, 1.1, 1.1, 1.4], "600 K": [1.3, 1.3, 1.3, 1.5], "900 K": [1.6, 1.6, 1.6, 1.8]}, "seebeck_mass_in_electron_masses": {"300 K": [2.3, 2.3, 2.4, 2.9], "600 K": [2.6, 2.6, 2.6, 2.8], "900 K": [2.6, 2.6, 2.6, 2.6]}, "highest_power_factor_over_relaxation_time_1e10_W_per_m_K2_s": {"300 K": 14, "600 K": 37, "900 K": 50}, "doping_at_that_power_factor_per_cm3": {"300 K": 6e+20, "600 K": 9e+20, "900 K": 1e+21}, "seebeck_coefficient_at_that_power_factor_microvolt_per_K": {"300 K": -105, "600 K": -149, "900 K": -178}, "gap_of_these_bands_eV": 3.48}, "structure": {"cell": {"a": 5.754, "c": 8.355}, "sites": [["Sr", "4d", 0, 0.5, 0.25], ["Ca", "2a", 0, 0, 0], ["W", "2b", 0, 0, 0.5], ["O", "4e", 0, 0, 0.2694], ["O", "8h", 0.2091, 0.3366, 0]], "relaxed_in": "r²SCAN", "starting_structure": "a calculated one from the Materials Project"}, "ground_state": {"method": "r²SCAN", "program": "dft", "energy_above_hull_meV_per_atom": 17, "magnetic_order": "none"}, "notes_on_the_results": {"notes": ["The bands have a gap of 3.48 eV, against a gap of 3.51 eV without spin–orbit coupling.", "Within 0.3 eV of their bottom, the conduction bands have minima at the zone-boundary point k = (0.5, 0.5, 0) (2 valleys), at Γ (one valley, 0.13 eV higher), at the zone-boundary point k = (0, 0, 1) (one valley, 0.18 eV higher) and at Γ (one valley, 0.21 eV higher). Here k is in the reciprocal axes of the conventional cell. Valleys with a barrier of under 15 meV between them count as one.", "The highest power factor is sought among the dopings of 10¹⁷ to 10²¹ per cm³ that give the coefficient the carriers' own sign, and leave the Fermi level within 0.5 eV of the gap. At 900 K it is still rising at one of those limits.", "The remaining notes are on the crystal's structure and ground state.", "The crystal lies 17 meV per atom above another structure of this formula, a measured one (COD 2104688) in space group P2_1/c."]}, "run_times": {"this_property": ["r²SCAN+SOC single point with band energies, 3 runs (10 atoms, 4×4×4 k-mesh): from 8 s (bands at 14 k-points) to 25 s (bands at 198 k-points) on 16 vCPUs, summing to 42 s.", "BoltzTraP2, band interpolation and Boltzmann transport (10 atoms, 12 bands, 220 irreducible k-points): 7 s on 4 vCPUs (AMD EPYC).", "BoltzTraP2, band interpolation and search for valleys (10 atoms, 12 bands, 220 irreducible k-points): 4 s on 4 vCPUs (AMD EPYC).", "Together these used 12 vCPU-minutes."]}}